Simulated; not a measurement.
{"formula": "HfNbGe2Sb2", "space_group": "P4mm", "property": "Bader charges", "method": {"name": "r²SCAN, with Bader's analysis of the density", "program": "our DFT code", "known_error": "In our tests on over 100 crystals, our DFT code's and VASP's mean charges of an element differed by 0.01 e in the median, and by about 0.3 e at most, in perchlorates, where our DFT code's match a calculation with all the electrons."}, "notes": ["Sites are numbered by element in the order of the structure's list, and are given only where an element's atoms differ by 0.05 e or more.", "A Bader charge is not an oxidation state: in a salt it's usually smaller, and in an alloy it also counts how the atoms share the space.", "Our own script averages the atoms' charges, and gives any maximum of the density on a bond between two like atoms of a non-metal or metalloid to those atoms.", "Electrons between the atoms, as in an electride, count as an atom's unless the density has a maximum there.", "The values leave out spin–orbit coupling."], "values": {"mean_charges_e": {"Hf": 1.49, "Nb": 1.0, "Ge": -0.55, "Sb": -0.7}, "charges_of_unlike_sites_e": {"Sb1": -0.57, "Sb2": -0.82}, "mean_basin_volumes_Å3": {"Hf": 14.5, "Nb": 15.4, "Ge": 19.0, "Sb": 25.8}}, "structure": {"cell": {"a": 3.766, "c": 8.42}, "sites": [["Hf", "1a", 0, 0, 0], ["Nb", "1b", 0.5, 0.5, 0.4943], ["Ge", "2c", 0.5, 0, 0.2528], ["Sb", "1a", 0, 0, 0.6312], ["Sb", "1b", 0.5, 0.5, 0.8553]], "relaxed_in": "r²SCAN", "starting_structure": "a calculated one from the Open Quantum Materials Database"}, "ground_state": {"method": "r²SCAN", "program": "our DFT code", "energy_above_hull_meV_per_atom": 1, "magnetic_order": "none"}, "run_times": {"this_property": ["Our DFT code, r²SCAN single point with Bader charges (6 atoms, 726 k-points): 22 s on 4 vCPUs (AMD EPYC)."]}}